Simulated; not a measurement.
{"formula": "Y5Si3", "space_group": "P6_3/mcm", "property": "relaxed structure and ground state", "method": {"name": "PBEsol", "program": "dft", "in_general": "The crystal is relaxed with density functional theory in a plane-wave PAW code, using PBEsol, a GGA functional, with spin. DFT starts from a learned potential's guess (PET-MAD or PET-OMat) where that lies near the starting structure, and from the starting structure too where the guess goes far. A few collinear magnetic orders are tried wherever a moment survives, and the relaxation keeps the starting symmetry unless such an order lowers it. All this is at 0 K, for perfectly ordered crystals, without zero-point energy, spin–orbit coupling, a Hubbard U or long-range dispersion forces."}, "structure": {"cell": {"a": 8.375, "c": 6.287}, "sites": [["Y", "4d", "1/3", "2/3", 0], ["Y", "6g", 0.2438, 0, 0.25], ["Si", "6g", 0.6054, 0, 0.25]], "relaxed_in": "PBEsol", "starting_structure": "a calculated one from the Materials Project", "before_relaxation": {"space_group": "P6_3/mcm", "cell": {"a": 8.453, "c": 6.401}, "sites": [["Y", "4d", "1/3", "2/3", 0], ["Y", "6g", 0.2434, 0, 0.25], ["Si", "6g", 0.6061, 0, 0.25]]}}, "values": {"volume_Å3_per_atom": 23.87, "density_g_per_cm3": 4.6, "formation_energy_eV_per_atom": -0.769, "band_gap_eV": 0.0, "magnetic_order": "none"}, "notes_on_the_results": {"notes": ["Relaxed Y₅Si₃: space group P6_3/mcm, 16 atoms in the primitive cell, 23.87 Å³ per atom, 4.60 g/cm³", "Neighbours: Y1 has 6 Si at 3.02 Å and 8 Y (2 at 3.14 and 6 at 3.59 Å). Y2 has 5 Si (2 at 2.89, 1 at 3.03 and 2 at 3.39 Å) and 10 Y (2 at 3.54, 4 at 3.59 and 4 at 3.75 Å). Si has 9 Y at 2.89 to 3.39 Å. The shortest Si–Si distance is 3.61 Å.", "Formation energy: −0.769 eV per atom, from hcp Y (space group P6_3/mmc) and Si (space group Fd-3m).", "Magnetism: no moments. No lower state came from starting with parallel spins.", "Band gap (PBEsol): none, so it is a metal. The density of states at the Fermi level, averaged over about 0.1 eV, is 0.60 per eV per atom."]}, "run_times": {"this_calculation": ["PBEsol single point, 5 runs (16 atoms): from 11 s (36 k-points, spin-polarised) to 22 s (150 k-points, spin-polarised, light settings) on 4 vCPUs, summing to 72 s.", "PBEsol relaxation (16 atoms, 150 k-points, 5 steps): 14 s on 16 vCPUs (Intel Xeon).", "PBEsol single point with band energies (16 atoms, 175 k-points, bands at 78 k-points): 7 s on 16 vCPUs (AMD EPYC).", "Together these used 10 vCPU-minutes."]}}